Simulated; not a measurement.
{"formula": "MgTe", "space_group": "P6_3mc", "property": "the gap and the moments in a hybrid functional", "method": {"name": "a hybrid functional, starting from the crystal as relaxed in r²SCAN+rVV10", "program": "dft", "settings": {"hybrid": "r2SCAN0"}, "run_in": "r²SCAN0", "as_run": ["The DFT code calculated the crystal as relaxed in r²SCAN+rVV10, with no atom moved, in r²SCAN0, which has 25% exact exchange at every range, with the rest of exchange and correlation from r²SCAN."], "in_general": "Bands and any moments are made self-consistent in the hybrid from the ground state's magnetic order, with atoms held and without spin–orbit coupling. The less a crystal screens, the more exact exchange it needs. In our tests against 125 nonmagnetic solids' measured gaps, HSE06 was mostly nearer where PBE0 gave under 5 eV, which averaged 0.5 too wide. PBE0 was nearer above. Beyond 6.5 eV both fell short. The DFT code gives the levels and the moments, and our own scripts find the band edges among them.", "caveats": ["Spin–orbit coupling, which is left out, may narrow this gap. In our tests on 257 tellurides, pooled over methods from PBE and r²SCAN to hybrids and G₀W₀, it took 0.2 eV off the gap in the median, and up to 0.6."]}, "notes": ["The DFT code calculated the crystal as relaxed in r²SCAN+rVV10, with no atom moved, in r²SCAN0, which has 25% exact exchange at every range, with the rest of exchange and correlation from r²SCAN."], "values": {"band_gap_by_r²SCAN0_in_eV": 4.42}, "structure": {"cell": {"a": 4.559, "c": 7.426}, "sites": [["Mg", "2b", "1/3", "2/3", 0], ["Te", "2b", "1/3", "2/3", 0.3762]], "relaxed_in": "r²SCAN+rVV10", "starting_structure": "a measured one from the Crystallography Open Database"}, "notes_on_the_results": {"notes": ["Band gap (r²SCAN0): 4.42 eV, direct, at Γ. Spin–orbit coupling, which is left out, may narrow this gap. In our tests on 257 tellurides, pooled over methods from PBE and r²SCAN to hybrids and G₀W₀, it took 0.2 eV off the gap in the median, and up to 0.6. r²SCAN+rVV10's own gap is 3.16 eV, and direct."]}, "run_times": {"this_calculation": ["r²SCAN0 single point with band energies (4 atoms, 48 k-points, bands at 4 k-points): 13 s on 16 vCPUs (AMD EPYC)."]}}